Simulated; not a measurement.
{"formula": "SrSc2(SeO3)4", "space_group": "P-1", "property": "point defect", "of": {"defect": "Sr on Sc's site", "site": ["Sc", "1e", 0.5, 0.5, 0]}, "method": {"name": "r²SCAN supercell at one k-point, searched from several starting structures in PBEsol, relaxed in VASP, given its energies by single points in our DFT code, corrected for its size, and set against HSE06's band edges", "program": "VASP 6.6.1 for the supercells' structures, with our DFT code for their energies, our DFT code for the band edges and the permittivity, and pydefect 0.10.1 for the correction", "known_error": "This sort of defect wasn't checked systematically, but donors' levels deeper than 0.1 eV were 0.4 eV from measured ones on average, and anion vacancies' 0.6 eV, and localised holes were up to 0.8 eV too deep; formation energies were 0.5 eV off for Schottky and Frenkel pairs, nearly all in halides, and a like calculation of neutral oxygen vacancies was 0.8 eV off. All those tests but the oxygen vacancies' had VASP's energies for the supercells, and not our DFT code's. The cells weren't relaxed again in our DFT code, which would usually change the energies only slightly."}, "notes": ["Charges from +1 to −1 were calculated, in a supercell of 76 atoms whose images lie 10.6 Å apart. There, at one mean-value k-point, away from Γ, VASP relaxed eleven defect structures with PBEsol, and then, with r²SCAN, the best at each charge that the defect held. A relaxation stops, often at its first step in the second functional, once it is predicted to gain under 4 meV more in the first or 8 meV in the second, and that gain is counted. One that runs out of steps may have up to 50 meV left. The size correction (after Kumagai and Oba) uses a static permittivity of 9 to 46 by axis. Of two sites it is on the one that is lowest at a charge of −1, by 0.47 eV in PBEsol. Its other charges were started only there, and on another site its levels may differ.", "The remaining notes are on the crystal's structure and ground state.", "The gap in r²SCAN is typically 20 to 30% too narrow, by our tests."], "caution": "Some of these results are doubtful; see the notes after them.", "structure": {"cell": {"a": 5.323, "b": 7.026, "c": 7.769, "alpha": 85.86, "beta": 89.14, "gamma": 84.6}, "sites": [["Sr", "1a", 0, 0, 0], ["Sc", "1b", 0, 0, 0.5], ["Sc", "1e", 0.5, 0.5, 0], ["Se", "2i", 0.0111, 0.5472, 0.7337], ["Se", "2i", 0.478, 0.1924, 0.6921], ["O", "2i", 0.023, 0.7098, 0.5642], ["O", "2i", 0.1489, 0.6528, 0.8983], ["O", "2i", 0.2365, 0.9385, 0.2835], ["O", "2i", 0.2837, 0.0168, 0.6795], ["O", "2i", 0.3016, 0.4285, 0.2198], ["O", "2i", 0.4161, 0.2388, 0.9029]], "relaxed_in": "r²SCAN", "starting_structure": "a guess, made by putting other elements into another crystal's structure, and relaxing or resizing it with learned potentials"}, "values": {"host_band_gap_eV": 5.63, "stable_charges": [0, -1], "further_charges_may_be_stable": true, "transition_levels": [{"charges": "0/-1", "above_valence_band_eV": 1.34, "below_conduction_band_eV": 4.28, "kind": "hole localised at the defect"}], "formation_energy_with_fermi_level_at_valence_band_top_eV": {"+1": null, "0": 2.11, "-1": 3.46}, "formation_energy_with_fermi_level_in_mid_gap_eV": 0.64, "growth_for_these_energies": {"favours_the_defect": "most", "chemical_potentials_from_elements_at_0_K_eV": {"Sr": -7.2, "Sc": -8.61}, "in_equilibrium_with": ["O₂ gas at 1000 K and 1 bar", "elemental Se", "solid Sc₂(SeO₃)₃ from the Materials Project", "solid Sr₃Sc₂(SeO₃)₆ (structure by analogy)"]}, "opposite_growth": {"chemical_potentials_from_elements_at_0_K_eV": {"Sr": -6.66, "Sc": -7.81}, "in_equilibrium_with": ["elemental Se", "solid Sc₂(SeO₃)₃ from the Materials Project", "solid Sr₃Sc₂(SeO₃)₆ (structure by analogy)", "solid Sc₂O₂(SeO₃) from OQMD"], "adds_to_formation_energy_eV": 0.27}, "unpaired_electrons": {"0": 1, "-1": 0}}, "ground_state": {"method": "r²SCAN", "program": "our DFT code", "energy_above_hull_meV_per_atom": 2, "magnetic_order": "none"}, "notes_on_the_results": {"notes": ["Aligned by the mean electrostatic potential, HSE06's valence-band top lies 0.58 eV below r²SCAN's, and its conduction-band bottom 0.51 eV above r²SCAN's, whose gap is 4.54 eV with the supercell's settings. Unless it is said below, a deep level stays put while those edges move, so its depth changes by that edge's shift.", "The formation energies and levels are from single points in our DFT code with r²SCAN, at the same k-point, on the structures that VASP relaxed: the perfect cell's and the defect's at charges of +1, 0 and −1, and also as the trapped hole distorts it. The elements' energies are our DFT code's too, as the chemical potentials are. The structures, the spins, the orbitals that decide which states count and the relaxation that follows a capture are VASP's. So are r²SCAN's own gap and band edges above, and the energy by which the perfect crystal traps a carrier, which therefore compares only roughly with the energies here.", "At the level (0/−1) the hole is localised on and around one Se (one with 3 O neighbours). Its energy is taken from the orbital that it empties, in the distorted cell with that orbital filled, since r²SCAN would spread it out, and moves with the valence-band top from r²SCAN to HSE06. In our tests holes that spread this far over their neighbours came out 0.2 to 0.3 eV too deep in a cell of the usual size. It isn't known whether the defect can turn positive, since no starting structure put a second hole into the first one's distortion.", "At a charge of −1, it has 6 O at 2.38 to 2.56 Å, where Sc had 6 O at 2.05 to 2.19 Å. At a charge of 0 the defect has the localised hole. 29% of its orbital is on one Se, with 60% in all on three O nearby. The Se's 3 bonds to O, of 1.66 to 1.75 Å, shorten by between 0.02 and 0.07 Å. At one O, the angle between its two bonds closes from 140° to 129°.", "At a charge of +1 it or the atoms near it can rearrange, but the best such structure that was found didn't come out stable: it has 6 O at 2.35 to 2.70 Å, where Sc had 6 O at 2.05 to 2.19 Å, and lies 0.4 Å off the site, and one O atom has moved 1.4 Å off its site, and two O have formed a bond of 1.47 Å.", "These energies put the crystal 2 meV per atom above its competing phases of other formulas, which is within the functional's error, so it is taken as level with them, which narrows the chemical potentials' range or fixes them.", "The following capture's numbers are only for information, and aren't settled, since the carrier is loosely trapped, and in GaN such a one's emission came out 0.8 eV too low. At a charge of 0 the defect can capture an electron from the conduction-band bottom, which frees 4.28 eV. The atoms then move, by 4.3 amu^½ Å in mass-weighted distance, and give 1.18 eV to phonons, so the emission peaks at 3.10 eV. Of that relaxation, 0.37 eV is the correction for the cell's size, mostly for the ions' polarisation beyond it. The motion and its forces are only those within the cell. By the forces that set off that motion, the phonons' mean energy is 70 meV, and so the Huang–Rhys factor is 17. That makes the band 0.68 eV wide at half its height in the cold, and 0.72 eV at 300 K. The two states' parabolas cross 2.0 eV up, which is the classical barrier to capture without light. Any error in HSE06's gap passes into these energies.", "By this method a hole also traps itself in the perfect crystal, by 0.83 eV, so no more than the rest of its depth binds it to the defect.", "O₂ is taken as no richer than at 1000 K and 1 bar, and all else is at 0 K. With the Fermi level less than 2.17 eV below the conduction-band bottom its energy is below zero, so it would form until it had pushed the Fermi level back. The supercell's shape and volume were held, and the strain around this Sr reaches its images, so the formation energies may be too high or too low.", "Only the nearest neighbours are listed, so longer bonds may be left out. HSE06 often makes so wide a gap too narrow, by a few tenths of an eV or, in the widest, by over 2 eV, so levels may lie further from one edge or both than is given, and one just inside the true gap may be missed. The edges' error also passes into the formation energies of charged states, and of those with a shallow or localised carrier.", "With two or more holes, this defect may have a lower structure than the search found, since two O atoms can then bond, and not every pair was tried. So the values that this is likeliest to change aren't given, and the others are for the structures that were found."]}, "run_times": {"this_property": ["Our DFT code, r²SCAN single point (19 atoms, 36 k-points): 10 s on 4 vCPUs (Intel Xeon).", "Our DFT code, HSE06 single point with band energies (19 atoms, 24 k-points, bands at 4 k-points): 1.9 min on 16 vCPUs (AMD EPYC).", "Our DFT code, r²SCAN single point with band energies (19 atoms, 64 k-points, bands at 4 k-points): 9 s on 16 vCPUs (AMD EPYC).", "Our DFT code, r²SCAN DFPT Γ-point phonons, permittivity and Born charges with their ground state (19 atoms, 36 k-points, further k-points of its own for the field's response): 46 s on 16 vCPUs (AMD EPYC).", "pydefect, finite-size charge corrections, 19 runs: 2 to 5 s each on 4 vCPUs (AMD EPYC), summing to 75 s.", "Our DFT code, r²SCAN single point, 5 runs (76 atoms, 1 k-point): from 19 s to 62 s (spin-polarised) on 4 vCPUs (Intel Xeon), summing to 2.6 min.", "Our DFT code, r²SCAN single point with band energies (19 atoms, 64 k-points, bands at 14 k-points): 28 s on 4 vCPUs (Intel Xeon).", "Its runs, timed or not, include those on the perfect crystal, and any on an element, but not those behind its hull of competing phases."]}}